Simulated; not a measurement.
{"formula": "Rb2GeI2Cl2", "space_group": "I4/mmm", "property": "electric field gradients and quadrupole couplings", "method": {"name": "r²SCAN+rVV10", "program": "dft", "known_error": "In our tests on 74 crystals, 83 quadrupole couplings of various elements lay typically 10% from the measured ones, and within 25% four times in five, though small ones can be far off."}, "notes": ["The gradients are for atoms at rest. Vzz is the tensor's principal value of largest size. A coupling is the size of eQVzz/h, for the isotope's tabulated quadrupole moment Q (Stone, IAEA, INDC(NDS)-0833, 2021).", "Spin–orbit coupling is left out, which can move the gradients at and beside I. In our tests it moved some heavy elements' by next to nothing, and Bi's in Bi₂Se₃ by over half.", "The remaining notes are on the crystal's structure and ground state.", "The gap of a halide in r²SCAN+rVV10 is typically 25 to 35% too narrow, by our tests."], "structure": {"cell": {"a": 5.241, "c": 17.941}, "sites": [["Rb", "4e", 0, 0, 0.372], ["Ge", "2a", 0, 0, 0], ["I", "4e", 0, 0, 0.1671], ["Cl", "4c", 0, 0.5, 0]], "relaxed_in": "r²SCAN+rVV10", "starting_structure": "a calculated one from the Open Quantum Materials Database"}, "values": {"sites": {"Rb": {"Vzz_1e21_V_per_m2": 0.61, "asymmetry": 0.0, "isotope": "87Rb", "quadrupole_coupling_size_MHz": 1.97, "highest_NQR_line_MHz": 0.985}, "Ge": {"Vzz_1e21_V_per_m2": -4.79, "asymmetry": 0.0, "isotope": "73Ge", "quadrupole_coupling_size_MHz": 22.7, "highest_NQR_line_MHz": 3.79}, "I": {"Vzz_1e21_V_per_m2": 23.1, "asymmetry": 0.0, "isotope": "127I", "quadrupole_coupling_size_MHz": 384, "highest_NQR_line_MHz": 115}, "Cl": {"Vzz_1e21_V_per_m2": 12.9, "asymmetry": 0.17, "Vzz_axis": "at right angles to c (towards a neighbouring Ge)", "isotope": "35Cl", "quadrupole_coupling_size_MHz": 25.5, "highest_NQR_line_MHz": 12.8}}}, "ground_state": {"method": "r²SCAN+rVV10", "program": "dft", "energy_above_hull_meV_per_atom": 0, "magnetic_order": "none"}, "notes_on_the_results": {"notes": ["By Löwdin's projections, Cl's p orbital along the axis of Vzz holds 1.64 electrons, and the two across it 1.94 each on average. These counts move charge from anions to cations, so they compare only between sites with like neighbours, and to about 0.03 electron. In our tests such counts followed large changes of a gradient, but not always those of about 10%."]}, "run_times": {"this_property": ["r²SCAN+rVV10 single point with electric field gradients (7 atoms, 147 k-points): 8 s on 4 vCPUs (AMD EPYC).", "r²SCAN+rVV10 single point (7 atoms, 147 k-points): 10 s on 4 vCPUs (AMD EPYC).", "Together these used 72 vCPU-seconds."]}}